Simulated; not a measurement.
{"formula": "C4H6MnN6O3", "space_group": "P2_1/c", "property": "effective masses", "method": {"name": "r²SCAN+rVV10 without spin–orbit coupling or phonons, as the bare bands' conductivity masses, averaged over each edge's carriers at 300 K", "program": "The DFT code and BoltzTraP2 26.3.1"}, "notes": ["The layers lie in the bc plane.", "A carrier's mass is the harmonic mean over directions.", "The distance to the next band is the least at one k-point, among the states within 0.1 eV of the edge.", "The moments are held in their order, which a real crystal may have lost at 300 K. Another order, even of nearly the same energy, can halve or double a heavy mass.", "Values are capped at 50 mₑ. A heavier mass is only rough, and the interpolation's noise can make it far too light.", "The remaining notes are on the crystal's structure and ground state.", "Without a U, the gap in r²SCAN+rVV10 of a compound with moments on an open d shell can be several times too narrow.", "r²SCAN+rVV10 can choose the wrong magnetic order, or give one to a crystal that really has none."], "caution": "Some of these results are doubtful; see the notes after them.", "structure": {"cell": {"a": 7.406, "b": 11.062, "c": 12.046, "beta": 118.79}, "sites": [["Mn", "2a", 0, 0, 0], ["Mn", "2d", 0.5, 0, 0.5], ["C", "4e", 0.0696, 0.142, 0.3814], ["C", "4e", 0.1167, 0.1036, 0.7799], ["C", "4e", 0.1441, 0.2415, 0.6521], ["C", "4e", 0.2222, 0.6322, 0.1047], ["O", "4e", 0.339, 0.5422, 0.5885], ["O", "4e", 0.4784, 0.6602, 0.4449], ["O", "4e", 0.3847, 0.6017, 0.8216], ["N", "4e", 0.0448, 0.063, 0.8397], ["N", "4e", 0.1, 0.1709, 0.0907], ["N", "4e", 0.127, 0.6546, 0.1686], ["N", "4e", 0.2001, 0.1408, 0.714], ["N", "4e", 0.2474, 0.134, 0.4187], ["N", "4e", 0.3206, 0.6145, 0.0543], ["H", "4e", 0.3719, 0.6958, 0.3674], ["H", "4e", 0.3775, 0.598, 0.5397], ["H", "4e", 0.2358, 0.5907, 0.7709], ["H", "4e", 0.4015, 0.035, 0.0836], ["H", "4e", 0.5683, 0.0833, 0.7397], ["H", "4e", 0.5713, 0.7274, 0.4885]], "relaxed_in": "r²SCAN+rVV10", "starting_structure": "a measured one from the Crystallography Open Database"}, "values": {"electron_mass_mₑ": 4.8, "electron_masses_by_direction_mₑ": {"along c": 1.6, "along b": "over 50", "normal to the bc plane": "over 50"}, "electron_mass_within_layers_mₑ": 3.2, "electron_density_of_states_mass_mₑ": 5.8, "effective_density_of_conduction_states_at_300_K_per_cm3": 3.5e+20, "distance_to_the_next_conduction_band_of_its_spin_eV": 0.08, "hole_mass_mₑ": "over 50", "hole_masses_by_direction_mₑ": {"at 15° from the normal to the bc plane": "over 50", "at 15° from c": "over 50", "along b": "over 50"}, "hole_mass_within_layers_mₑ": "over 50", "hole_density_of_states_mass_mₑ": 21, "effective_density_of_valence_states_at_300_K_per_cm3": 2.5e+21, "distance_to_the_next_valence_band_of_its_spin_eV": 0.0}, "ground_state": {"method": "r²SCAN+rVV10", "program": "dft", "energy_above_hull_meV_per_atom": 230, "magnetic_order": "antiferromagnetic"}, "notes_on_the_results": {"notes": ["Electrons: 1.59 mₑ along c, 640 along b and 1100 normal to the bc plane, with a harmonic mean of 4.75. Within the layers the mass runs from 1.59 mₑ along c to 640 along b, with a harmonic mean of 3.17, or 3.08 with the heavier counted as 50. Their density-of-states mass, with all bands and valleys, is 5.82 mₑ. At the edge's own wavevector, the next band of its spin lies 0.25 eV higher. Among the states within 0.1 eV of the edge, that vertical distance falls to about 0.08 eV.", "Holes: 330 mₑ at 15° from the normal to the bc plane, 970 at 15° from c and 6300 along b, with a harmonic mean of 720. Within the layers the mass runs from 860 mₑ along c to 6300 along b, with a harmonic mean of 1500. Their density-of-states mass, with all bands and valleys, is 21.5 mₑ. At the edge's own wavevector, the next band of its spin lies 0.01 eV lower. Among the states within 0.1 eV of the edge, that vertical distance falls to zero.", "The magnetic cell is twice as large as the crystal's primitive cell. That folds the bands, so the next band can be the same one, brought from another wavevector.", "The remaining notes are on the crystal's structure and ground state.", "The crystal's relaxation moved far from the starting structure.", "Its volume ends 8% smaller than in the measured structure from which it began. The calculation leaves out thermal and zero-point expansion."], "on_the_method": {"known_error": "We have no test on magnets or on bands as narrow as its electrons' and holes', whose masses depend strongly on the functional, and whose real carriers often hop as small polarons."}}, "run_times": {"this_property": ["r²SCAN+rVV10 single point with band energies, 8 runs (160 atoms, 3×3×3 k-mesh, spin-polarised): from 1.8 min (bands at 1 k-point) to 21 min (bands at 160 k-points) on 16 vCPUs (AMD EPYC), summing to 1.9 h.", "BoltzTraP2, band interpolation and Boltzmann transport (160 atoms, 32 bands, 197 irreducible k-points): 5 s on 4 vCPUs (AMD EPYC).", "Together these used 30 vCPU-hours."]}}